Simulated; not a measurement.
{"formula": "ZrIr2Pt", "space_group": "P4/mmm", "property": "relaxed structure and formation energy", "method": {"name": "r²SCAN", "program": "our DFT code", "known_error": "On alloys and other crystals with few anions or none in our tests, it missed measured formation enthalpies by 0.05 eV per atom and volumes by 1.5% on average. Its competing phases and elements may have used any of our builds. Put on one zero, their energies agreed within 0.13 meV per atom in nine of ten, but about one magnetic run in fifty ended in another state."}, "notes": ["A learned potential took the relaxation's first steps, and DFT finished it. No distortion of lower symmetry was looked for, except any that an order of spins or orbitals brings, so the crystal may be unstable against one.", "The values with spin–orbit coupling rest on a further run, with no atom moved. All the others leave it out. In our tests on six compounds, our DFT code and VASP differed by 0.01 eV per atom on average in the coupling's effect on the formation energy.", "The hull is built from a list of measured and predicted phases of these elements, in the same method. Most of those were relaxed by a learned potential and then loosely by DFT, which in a few left the potential's cell as it was.", "In our tests the cohesive energies of 22 transition metals missed by 0.4 eV per atom on average, and a compound carries its elements' errors in proportion.", "The states at the Fermi level are averaged over about 0.1 eV.", "The formation energy is relative to ω-Zr (lower in r²SCAN than its usual form), fcc Ir and fcc Pt.", "Our list of phases has no other structure of this formula, so none was compared."], "structure": {"cell": {"a": 3.998, "c": 3.919}, "sites": [["Zr", "1a", 0, 0, 0], ["Ir", "2e", 0, 0.5, 0.5], ["Pt", "1c", 0.5, 0.5, 0]], "relaxed_in": "r²SCAN", "before_relaxation": {"source": "a calculated one from the Alexandria database", "space_group": "P4/mmm", "cell": {"a": 4.023, "c": 3.956}, "sites": [["Zr", "1a", 0, 0, 0], ["Ir", "2e", 0, 0.5, 0.5], ["Pt", "1c", 0.5, 0.5, 0]]}}, "values": {"formation_energy_eV_per_atom": -0.899, "energy_above_hull_meV_per_atom": 9, "cohesive_energy_eV_per_atom": 7.3, "band_gap_eV": 0.0, "states_at_fermi_level_per_eV_per_atom": 0.42, "unenhanced_sommerfeld_coefficient_mJ_per_K2_per_mol_of_atoms": 0.99, "density_g_per_cm3": 17.78, "volume_Å3_per_atom": 15.66, "magnetic_order": "none", "formation_energy_with_spin_orbit_eV_per_atom": -0.884, "band_gap_with_spin_orbit_eV": 0.0, "states_at_fermi_level_with_spin_orbit_per_eV_per_atom": 0.42, "dimensions_of_bonding": 3, "is_polar": false, "nearest_neighbours_Å": {"Ir–Pt": 2.8, "Zr–Ir": 2.8}, "neighbours": {"Zr": "8 Ir at 2.80 Å and 4 Pt at 2.83 Å [cuboctahedron]", "Ir": "4 Zr at 2.80 Å, 4 Pt at 2.80 Å and 4 Ir at 2.83 Å [cuboctahedron]", "Pt": "8 Ir at 2.80 Å and 4 Zr at 2.83 Å [cuboctahedron]"}, "shortest_distances_of_other_pairs_Å": {"Zr–Zr": 3.92, "Pt–Pt": 3.92}, "lowest_mixture_of_other_formulas": [{"formula": "ZrIr3", "space_group": "Pm-3m", "share_of_atoms": 0.667, "formation_energy_eV_per_atom": -0.802, "structure_is_from": "the Materials Project"}, {"formula": "ZrPt3", "space_group": "P6_3/mmc", "share_of_atoms": 0.333, "formation_energy_eV_per_atom": -1.119, "structure_is_from": "the Materials Project"}], "energy_above_that_mixture_meV_per_atom": 9}, "notes_on_the_results": {"notes": ["No lower state came from starting with parallel spins."]}, "run_times": {"relaxation_and_ground_state": ["The learned potential PET-MAD, first guess at the structure, which DFT may not use (4 atoms): 13 s on 4 vCPUs (Intel Xeon).", "Our DFT code, r²SCAN single point, 4 runs (4 atoms): from 4 s (490 k-points, light settings) to 8 s (490 k-points, spin-polarised, light settings) on 4 vCPUs, summing to 27 s.", "Our DFT code, r²SCAN relaxation (4 atoms, 588 k-points, 4 steps): 11 s on 4 vCPUs (Intel Xeon).", "Our DFT code, r²SCAN relaxation (4 atoms, 3,380 k-points, 4 steps): 5 s on 16 vCPUs (AMD EPYC).", "Our DFT code, r²SCAN single point with band energies (4 atoms, 686 k-points, bands at 307 k-points): 5 s on 4 vCPUs (AMD EPYC).", "Our DFT code, r²SCAN single point with density of states (4 atoms, 2,304 k-points): 17 s on 4 vCPUs (Intel Xeon).", "Our DFT code, r²SCAN+SOC single point with density of states (4 atoms, 2,304 k-points): 14 s on 16 vCPUs (AMD EPYC).", "Together these used 9.9 vCPU-minutes."]}}